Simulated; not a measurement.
{"formula": "Na6H5F", "space_group": "C2/m", "property": "effective masses", "method": {"name": "r²SCAN without spin–orbit coupling or phonons, as the bare bands' conductivity masses, averaged over each edge's carriers at 300 K", "program": "The DFT code and BoltzTraP2 26.3.1", "known_error": "In our tests against HSE06 with spin–orbit coupling, r²SCAN's mean masses were 8% off for the electrons of 12 semiconductors and 13% off for the holes of nine, which were mostly too light."}, "notes": ["A carrier's mass is the harmonic mean over directions.", "The distance to the next band is the least at one k-point, among the states within 0.1 eV of the edge.", "Coordinates of k are in the reciprocal axes of the conventional cell.", "The remaining notes are on the crystal's structure and ground state.", "The gap in r²SCAN is typically 20 to 30% too narrow, by our tests."], "values": {"electron_mass_mₑ": 0.69, "electron_masses_by_direction_mₑ": {"at 10° from [101]": 0.79, "across that direction": 0.65}, "electron_density_of_states_mass_mₑ": 1.1, "effective_density_of_conduction_states_at_300_K_per_cm3": 2.8e+19, "conduction_bottom_at": "near k = (0.65, 0, −0.52)", "distance_to_the_next_conduction_band_eV": 0.91, "hole_mass_mₑ": 1.9, "hole_masses_by_direction_mₑ": {"along b": 1.6, "at 3° from [10−1]": 2.0, "at 3° from [101]": 2.3}, "hole_density_of_states_mass_mₑ": 4.5, "effective_density_of_valence_states_at_300_K_per_cm3": 2.4e+20, "valence_top_at": "near k = (0.31, 0, 0.31)", "distance_to_the_next_valence_band_eV": 0.14}, "structure": {"cell": {"a": 5.822, "b": 10.082, "c": 5.822, "beta": 109.52}, "sites": [["Na", "4i", 0.2544, 0, 0.7454], ["Na", "8j", 0.2467, 0.336, 0.7485], ["H", "2a", 0, 0, 0], ["H", "4g", 0, 0.3338, 0], ["H", "4h", 0, 0.1668, 0.5], ["F", "2d", 0, 0.5, 0.5]], "relaxed_in": "r²SCAN", "starting_structure": "a calculated one from the Alexandria database"}, "ground_state": {"method": "r²SCAN", "program": "dft", "energy_above_hull_meV_per_atom": 4, "magnetic_order": "none"}, "run_times": {"this_property": ["r²SCAN single point with band energies, 2 runs (12 atoms, 63 k-points): 5 s (bands at 1 k-point) and 10 s (bands at 94 k-points) on 4 vCPUs (AMD EPYC).", "r²SCAN single point with band energies, 4 runs (12 atoms, 63 k-points): from 8 s (bands at 250 k-points) to 10 s (bands at 320 k-points) on 16 vCPUs (AMD EPYC), summing to 36 s.", "BoltzTraP2, band interpolation and Boltzmann transport (12 atoms, 4 bands, 588 irreducible k-points): 7 s on 4 vCPUs (Intel Xeon).", "Together these used 11 vCPU-minutes."]}}